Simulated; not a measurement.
{"formula": "BaLaPt10", "space_group": "Pmmm", "property": "orbital make-up of the electronic states", "method": {"name": "r²SCAN, with Löwdin's projections of the states", "program": "our DFT code", "known_error": "In our tests on 61 crystals, our DFT code and VASP agreed within 0.05 eV on a centre and 1 point on a share nine times in ten, but another choice of orbitals often changes a share by 10 to 60% of itself, and typically moves a centre by 0.1 eV, or by 0.3 for an early metal's d and 0.7 for a metal's p."}, "notes": ["Our DFT code projects the states on free atoms' orbitals, made orthogonal by Löwdin's method, and our own script averages over energy, so counts and shares are approximate.", "A shell's centre is the mean energy of the middle 80% of its filled states, over all its element's atoms, and its marks are the means around their 10% and 90% points. Its count includes its share of the bonds, so a formally empty shell has one too.", "Energies are from the Fermi level, and states are counted down to −12 eV, or −17 for Ba 5p and La 5d. A shell may have gaps between its marks, so its centre is a mean and needn't be a level. Weight in a distant band can pull a mark far out, and the centre too.", "Densities of states are of both spins, and are converged to about 5%, except beside narrow peaks and in dips. Those at the Fermi level are averaged over about 0.1 eV, so beside a steep edge they take in its tail.", "The rest of the states lies in shells that aren't named, such as most elements' outer s, or in no orbital, as between the atoms. Most metals' empty p shells aren't projected on, so their neighbours' counts and shares take in part of that weight.", "The empty d shell of Ba is projected on for the shares, and not for the counts.", "The d shells of Ba and La are wide enough to take in part of the neighbours' states, so their weight in the filled states and at the Fermi level can be too high.", "The f shell of La is empty in the free atom, so its count is mixed in from other states, and its weight in the filled states and at the Fermi level depends much on the projection.", "These states are calculated without spin–orbit coupling, which would split Ba 5p and Pt 5d."], "structure": {"cell": {"a": 4.357, "b": 5.503, "c": 9.524}, "sites": [["Ba", "1a", 0, 0, 0], ["La", "1g", 0, 0.5, 0.5], ["Pt", "1d", 0.5, 0, 0.5], ["Pt", "1f", 0.5, 0.5, 0], ["Pt", "2q", 0, 0, 0.3379], ["Pt", "2r", 0, 0.5, 0.1724], ["Pt", "4v", 0.5, 0.2532, 0.256]], "relaxed_in": "r²SCAN", "starting_structure": "a calculated one from the Alexandria database"}, "values": {"filled_shells": {"Ba 5p": {"electrons_per_atom": 6.0, "centre_eV": -12.63, "lower_mark_eV": -12.7, "upper_mark_eV": -10.8}, "La 5d": {"electrons_per_atom": 1.9, "centre_eV": -3.38, "lower_mark_eV": -6.1, "upper_mark_eV": -1.0}, "La 4f": {"electrons_per_atom": 0.2, "centre_eV": -2.13, "lower_mark_eV": -4.9, "upper_mark_eV": -0.5}, "Pt 5d": {"electrons_per_atom": 9.0, "centre_eV": -3.18, "lower_mark_eV": -5.6, "upper_mark_eV": -1.0}}, "states_at_the_fermi_level_per_eV_per_atom": 0.65, "mean_states_per_eV_per_atom_in_ranges_from_the_fermi_level": {"−1.5 to 0 eV": 1.09, "−0.3 to 0 eV": 0.55, "0 to 0.3 eV": 0.66, "0 to 1.5 eV": 0.43}, "shares_at_the_fermi_level_percent": {"Pt 5d": 82, "La 5d": 2, "Ba 5d": 1, "La 4f": 1, "the rest": 13}, "states_at_the_fermi_level_per_eV_per_atom_of_its_element": {"Ba 5d": 0.12, "La 5d": 0.16, "La 4f": 0.05, "Pt 5d": 0.64}}, "ground_state": {"method": "r²SCAN", "program": "our DFT code", "energy_above_hull_meV_per_atom": 0, "magnetic_order": "none"}, "notes_on_the_results": {"notes": ["Within 1.5 eV of the Fermi level the density of states, per eV and atom and averaged over about 0.1 eV, is highest (1.94) at the lower end of that range. Within 1.5 eV of the Fermi level it is lowest (0.23) at +1.25 eV."]}, "run_times": {"this_property": ["Our DFT code, r²SCAN single point with density of states, 2 runs (12 atoms, 224 k-points, 1,260-point k-mesh for the density of states): 38 to 40 s each on 16 vCPUs (AMD EPYC).", "Of these, the runs added for the analysis of the shells (methods run: r²SCAN) used 11 vCPU-minutes.", "Of these, the runs added for the analysis of the Fermi level (methods run: r²SCAN) used 10 vCPU-minutes.", "A calculation may also rest on runs that weren't added for it."]}}